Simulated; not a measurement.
{"formula": "IrPCl2", "space_group": "P3m1", "property": "effective masses", "method": {"name": "r²SCAN+rVV10 without spin–orbit coupling or phonons, as the bare bands' conductivity masses, averaged over each edge's carriers at 300 K", "program": "The DFT code and BoltzTraP2 26.3.1"}, "notes": ["A carrier's mass is the harmonic mean over directions.", "The distance to the next band is the least at one k-point, among the states within 0.1 eV of the edge.", "Spin–orbit coupling on its heavy atoms can change the masses markedly.", "Coordinates of k are in the reciprocal axes of the conventional cell.", "The remaining notes are on the crystal's structure and ground state.", "In our tests on compounds of Rh, Ir, Pd, Pt or Au with oxygen or a halogen, the gap in r²SCAN+rVV10 was typically 30 to 50% narrower than HSE06's, which may itself be too wide.", "With spin–orbit coupling a gap in r²SCAN+rVV10 is usually too narrow, so it needn't be nearer the real one than the gap without."], "caution": "Some of these results are doubtful; see the notes after them.", "values": {"electron_mass_mₑ": 0.73, "electron_masses_by_direction_mₑ": {"in the ab plane": 0.67, "along c": 0.91}, "electron_density_of_states_mass_mₑ": 1.1, "effective_density_of_conduction_states_at_300_K_per_cm3": 2.9e+19, "conduction_bottom_at": "H", "distance_to_the_next_conduction_band_eV": 0.85, "hole_mass_mₑ": 3.1, "hole_masses_by_direction_mₑ": {"in the ab plane": 2.5, "along c": 6.4}, "hole_density_of_states_mass_mₑ": 17, "effective_density_of_valence_states_at_300_K_per_cm3": 1.8e+21, "valence_top_at": "near k = (0.3, 0.06, 0.29)", "distance_to_the_next_valence_band_eV": 0.0}, "structure": {"cell": {"a": 3.486, "c": 7.612}, "sites": [["Ir", "1a", 0, 0, 0], ["P", "1b", "1/3", "2/3", 0.1333], ["Cl", "1b", "1/3", "2/3", 0.3989], ["Cl", "1c", "2/3", "1/3", 0.7853]], "relaxed_in": "r²SCAN+rVV10", "starting_structure": "a calculated one from the Alexandria database"}, "ground_state": {"method": "r²SCAN+rVV10", "program": "dft", "energy_above_hull_meV_per_atom": 0, "magnetic_order": "none"}, "notes_on_the_results": {"on_the_method": {"known_error": "We have no test on bands as narrow as its holes', whose masses depend strongly on the functional, and whose real carriers often hop as small polarons."}}, "run_times": {"this_property": ["r²SCAN+rVV10 single point with band energies, 6 runs (4 atoms, 144 k-points): from 3 s (bands at 1 k-point) to 9 s (bands at 320 k-points) on 4 vCPUs (AMD EPYC), summing to 39 s.", "BoltzTraP2, band interpolation and Boltzmann transport (4 atoms, 4 bands, 591 irreducible k-points): 17 s on 4 vCPUs (AMD EPYC).", "Together these used 3.7 vCPU-minutes."]}}